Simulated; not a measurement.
{"formula": "YBO2Se", "space_group": "Cmc2_1", "property": "point defect", "of": {"defect": "interstitial H"}, "method": {"name": "r²SCAN supercell at one k-point, searched from several starting structures in PBEsol, corrected for its size, and set against HSE06's band edges", "program": "VASP 6.6.1, with our DFT code for the band edges and the permittivity, and pydefect 0.10.1 for the correction", "known_error": "Hydrogen's levels were 0.07 eV from measured ones on average in eight semiconductors, though in wide gaps it came out deep where a shallow state is also seen; formation energies were 0.5 eV off for Schottky and Frenkel pairs, nearly all in halides, and a like calculation of neutral oxygen vacancies was 0.8 eV off."}, "notes": ["Charges from +1 to −1 were calculated, in a supercell of 50 atoms whose images lie 9.7 Å apart. There, at one mean-value k-point, away from Γ, VASP relaxed twelve defect structures with PBEsol, and then, with r²SCAN, the best at each charge that the defect held. A relaxation stops, often at its first step in the second functional, once it is predicted to gain under 4 meV more in the first or 8 meV in the second, and that gain is counted. One that runs out of steps may have up to 50 meV left. The size correction (after Kumagai and Oba) uses a static permittivity of 6.2 to 11.4 by axis.", "Only its likeliest places were calculated, so a lower one may have been missed. Only the nearest neighbours are listed, so longer bonds may be left out. HSE06 often makes so wide a gap too narrow, by a few tenths of an eV or, in the widest, by over 2 eV, so levels may lie further from one edge or both than is given, and one just inside the true gap may be missed. The edges' error also passes into the formation energies of charged states, and of those with a shallow or localised carrier.", "The remaining notes are on the crystal's structure and ground state.", "The gap in r²SCAN is typically 20 to 30% too narrow, by our tests."], "values": {"host_band_gap_eV": 3.28, "stable_charges": [1, -1], "transition_levels": [{"charges": "+1/-1", "above_valence_band_eV": 1.21, "below_conduction_band_eV": 2.07}], "formation_energy_with_fermi_level_at_valence_band_top_eV": {"+1": 0.32, "-1": 2.75}, "formation_energy_with_fermi_level_in_mid_gap_eV": 1.11, "growth_for_these_energies": {"favours_the_defect": "most", "chemical_potentials_from_elements_at_0_K_eV": {"H": -0.71}, "in_equilibrium_with": ["H₂ gas at 1000 K and 1 bar"]}}, "structure": {"cell": {"a": 5.635, "b": 16.49, "c": 4.18}, "sites": [["Y", "4a", 0, 0.1805, 0], ["B", "4a", 0, 0.0403, 0.4118], ["O", "4a", 0, 0.0315, 0.0808], ["O", "4a", 0, 0.116, 0.5155], ["Se", "4a", 0, 0.31, 0.5076]], "relaxed_in": "r²SCAN", "starting_structure": "a calculated one from the Open Quantum Materials Database"}, "ground_state": {"method": "r²SCAN", "program": "our DFT code", "energy_above_hull_meV_per_atom": 0, "magnetic_order": "none"}, "notes_on_the_results": {"notes": ["Aligned by the mean electrostatic potential, HSE06's valence-band top lies 0.30 eV below r²SCAN's, and its conduction-band bottom 0.21 eV above r²SCAN's, whose gap is 2.78 eV with the supercell's settings. Unless it is said below, a deep level stays put while those edges move, so its depth changes by that edge's shift.", "The level (+1/−1) takes more than one electron at once (negative U), and there the charge 0 lies 1.09 eV higher by a hydrogen-like estimate.", "At a charge of +1, it has 1 Se at 1.46 Å. At a charge of −1, it has 1 B at 1.22 Å, and one B atom has moved 0.7 Å towards it.", "H₂ is taken as no richer than at 1000 K and 1 bar, and all else is at 0 K. Steam and hydrogen's other gaseous compounds are counted only as solids at 0 K, so in a crystal that hydrogen reduces easily the true formation energy is higher. With the Fermi level less than 0.54 eV below the conduction-band bottom its energy is below zero, so it would form until it had pushed the Fermi level back."]}, "run_times": {"this_property": ["Our DFT code, r²SCAN single point (10 atoms, 48 k-points): 8 s on 4 vCPUs (AMD EPYC).", "Our DFT code, HSE06 single point with band energies (10 atoms, 48 k-points, bands at 2 k-points): 8.1 min on 16 vCPUs (AMD EPYC).", "Our DFT code, r²SCAN single point with band energies (10 atoms, 105 k-points, bands at 4 k-points): 11 s on 4 vCPUs (AMD EPYC).", "Our DFT code, r²SCAN DFPT Γ-point phonons, permittivity and Born charges with their ground state (10 atoms, 48 k-points, further k-points of its own for the field's response): 30 s on 16 vCPUs (AMD EPYC).", "pydefect, finite-size charge corrections, 15 runs: 2 to 3 s each on 4 vCPUs, summing to 39 s.", "Its runs, timed or not, include those on the perfect crystal, and any on an element, but not those behind its hull of competing phases."]}}